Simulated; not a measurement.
{"formula": "Y3Ni8In", "space_group": "R3m", "property": "optical response and colour of a metal", "method": {"name": "r²SCAN", "program": "dft", "known_error": "In our tests on 21 metals, its reflectance near 633 nm missed the measured one by 4 percentage points in the median, but by 19 to 28 in copper, TiN and AuAl₂, and in an earlier test by 38 in VN."}, "notes": ["The spectrum is that of independent particles, without local fields or spin–orbit coupling. The free electrons' damping isn't calculated, but taken as 0.1 eV. The transitions between bands are smeared by 0.1 eV, and their lifetimes, which would smooth peaks and dips, are left out.", "A reflectance is a flat surface's at normal incidence, and the colour is that of its mirror reflection in daylight. They and ε are means over polarisations. The film is free-standing and has that mean ε, and the sunlight is AM1.5G. The sphere is far smaller than the wavelength, and a value for a range is a mean over photon energy.", "The lowest plasmon is taken as the first energy at which ε₁ rises through zero with an ε₂ under 2, or under 5 if that zero is sharp. The strongest peak of energy loss can lie far higher. Over 8 eV ε₁ often grazes zero, so the plasmon can be many eV wide, and another zero could have counted. Its energy hasn't been tested against measurement."], "values": {"unscreened_plasma_energy_of_free_electrons_eV": 2.55, "least_unscreened_plasma_energy_over_polarisations_eV": 2.24, "polarisation_of_plasmon_and_onset": "across c", "lowest_plasmon_eV": 13.52, "interband_onset_eV": null, "reflectance_percent": {"450 nm": 50, "550 nm": 56, "633 nm": 59, "650 nm": 59}, "permittivity_at_633_nm": {"ε1": -4.6, "ε2": 21}, "interband_ε2": {"0.5 eV": 76, "0.75 eV": 56, "1 eV": 43, "1.25 eV": 39, "1.5 eV": 30, "2 eV": 20, "3 eV": 13, "5 eV": 7.7}, "plasmonic_quality_−ε1/ε2_at_633_nm": 0.22, "colour_CIELAB": {"L*": 80, "a*": 1, "b*": 5, "C*": 5}, "sunlight_absorbed_by_an_opaque_piece_percent": 39, "daylight_through_a_10_nm_film_percent": 25, "width_of_hyperbolic_range_eV": 0.0, "absorption_of_a_small_sphere_in_water_um2_per_um3": {"400 to 700 nm": 17, "700 to 1350 nm": 4.4}, "mean_interband_ε2_from_800_to_2500_nm": 47}, "structure": {"cell": {"a": 4.987, "c": 24.52}, "sites": [["Y", "3a", 0, 0, 0], ["Y", "3a", 0, 0, 0.1272], ["Y", "3a", 0, 0, 0.5084], ["Ni", "3a", 0, 0, 0.3156], ["Ni", "3a", 0, 0, 0.8156], ["Ni", "9b", 0.1674, 0.8326, 0.3989], ["Ni", "9b", 0.1678, 0.8322, 0.8997], ["In", "3a", 0, 0, 0.631]], "relaxed_in": "r²SCAN", "starting_structure": "a calculated one from the Alexandria database"}, "ground_state": {"method": "r²SCAN", "program": "dft", "energy_above_hull_meV_per_atom": 26, "magnetic_order": "none"}, "notes_on_the_results": {"notes": ["The free electrons' plasma energy is 2.55 eV (2.7 across c and 2.2 along c). The plasmon is given for light polarised across c, where the crystal conducts best. With the transitions between bands, the lowest plasmon lies at 13.52 eV, where that polarisation's ε₁ rises through zero and ε₂, with the free electrons' part, is 1.2.", "For light polarised across c, the ε₂ of the transitions between bands is already over 1 at 0.3 eV, the lowest energy that is looked at, so no onset is given. A clear window, in which it stays under 1 just above the plasmon, is looked for only where the plasmon lies under 5 eV.", "At 633 nm, depending on the polarisation, it reflects 58% across c and 61% along c, a contrast of 3 points.", "The absorption of a small sphere of it in water has no strong, clear peak between 0.5 and 5 eV, but rises to 70 μm² per μm³ by 5 eV. The sphere's plasmon needs ε₁ near −3.5 and a small ε₂."]}, "run_times": {"this_property": ["r²SCAN single point with independent-particle optics (12 atoms, 392 k-points, 206 bands, k·p interpolation between the k-points): 3.1 min on 4 vCPUs (AMD EPYC)."]}}